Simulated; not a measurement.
{"formula": "SnGeO4", "space_group": "Cmmm", "property": "Bader charges", "method": {"name": "r²SCAN, with Bader's analysis of the density", "program": "our DFT code", "known_error": "In our tests on over 100 crystals, our DFT code's and VASP's mean charges of an element differed by 0.01 e in the median, and by about 0.3 e at most, in perchlorates, where our DFT code's match a calculation with all the electrons."}, "notes": ["A Bader charge is not an oxidation state: in a salt it's usually smaller, and in an alloy it also counts how the atoms share the space.", "Our own script averages the atoms' charges, and gives any maximum of the density on a bond between two like atoms of a non-metal or metalloid to those atoms.", "The values leave out spin–orbit coupling.", "The remaining notes are on the crystal's structure and ground state.", "The gap of an oxide of Zn, Cd, In or tetravalent Sn in r²SCAN is often half the real one."], "values": {"mean_charges_e": {"Sn": 2.64, "Ge": 2.56, "O": -1.3}, "mean_basin_volumes_Å3": {"Sn": 9.4, "Ge": 6.4, "O": 12.0}}, "structure": {"cell": {"a": 6.428, "b": 6.544, "c": 3.043}, "sites": [["Sn", "2a", 0, 0, 0], ["Ge", "2c", 0.5, 0, 0.5], ["O", "4h", 0.2084, 0, 0.5], ["O", "4i", 0, 0.3166, 0]], "relaxed_in": "r²SCAN", "starting_structure": "a calculated one from the Open Quantum Materials Database"}, "ground_state": {"method": "r²SCAN", "program": "our DFT code", "energy_above_hull_meV_per_atom": 51, "magnetic_order": "none"}, "notes_on_the_results": {"notes": ["The remaining notes are on the crystal's structure and ground state.", "The crystal's relaxation began in space group P2/m with 6 atoms in the primitive cell, and ended within 0.03 Å of the higher symmetry of space group Cmmm."]}, "run_times": {"this_property": ["Our DFT code, r²SCAN single point with Bader charges (6 atoms, 560 k-points): 8 s on 4 vCPUs (AMD EPYC)."]}}